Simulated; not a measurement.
{"formula": "Na2MnPd2O6", "space_group": "C2/m", "property": "band gap", "method": {"name": "HSE06, without phonons or spin–orbit coupling", "program": "dft", "known_error": "In our tests on 44 magnetic insulators of 3d metals, HSE06 missed the measured gap, mostly an edge of absorption, by 0.7 eV on average, and was usually too wide."}, "notes": ["Whether the gap is direct is judged in the zone of the magnetic cell, which is twice as large as the crystal's primitive cell and folds its bands.", "HSE06 can hold up moments and open a false gap in a compound that is really a metal, as many with one d electron or a mixed valence are.", "The remaining notes are on the crystal's structure and ground state.", "r²SCAN+U can choose the wrong magnetic order, or give one to a crystal that really has none."], "structure": {"cell": {"a": 5.262, "b": 9.307, "c": 5.693, "beta": 108.08}, "sites": [["Na", "4g", 0, 0.1637, 0], ["Mn", "2c", 0, 0, 0.5], ["Pd", "4h", 0, 0.3349, 0.5], ["O", "4i", 0.2783, 0, 0.3027], ["O", "8j", 0.2373, 0.1788, 0.6972]], "relaxed_in": "r²SCAN+U (U = 1.7 eV on Mn)", "starting_structure": "a calculated one from the Alexandria database"}, "values": {"band_gap_eV": 1.07, "gap_type": "indirect", "least_direct_gap_eV": 1.13, "sizes_of_the_largest_moments_within_atomic_spheres_μB": {"Mn": 4.16}}, "ground_state": {"method": "r²SCAN+U", "program": "dft", "energy_above_hull_meV_per_atom": 107, "band_gap_eV": 0.13, "magnetic_order": "antiferromagnetic"}, "run_times": {"this_property": ["HSE06 single point with band energies, 2 runs (22 atoms, 32 k-points, spin-polarised): 87 s (bands at 8 k-points) and 99 s (bands at 14 k-points) on 16 vCPUs (Intel Xeon)."]}}